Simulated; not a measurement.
{"formula": "V2Fe3", "space_group": "I4/mmm", "property": "electric field gradients and quadrupole couplings", "method": {"name": "r²SCAN", "program": "dft", "known_error": "In our tests on 74 crystals, none a known magnet or with a U, 83 quadrupole couplings lay typically 10% from the measured ones, but small ones can be far off, and in four salts with nearly degenerate d orbitals Fe's Mössbauer splittings were mostly 1.6 to 3 times too large."}, "notes": ["The gradients are for atoms at rest. Vzz is the tensor's principal value of largest size. A coupling is the size of eQVzz/h, for the isotope's tabulated quadrupole moment Q (Stone, IAEA, INDC(NDS)-0833, 2021). A site's number counts its element's sites in the structure's order.", "The gradients are those of the magnetic state, whose order, uneven filling of the orbitals or slight distortion can give a site a gradient or an asymmetry that the structure's symmetry forbids. Where it makes a site's atoms differ, the largest is given. An NQR line leaves out the hyperfine field of that order, which would split it.", "The remaining notes are on the crystal's structure and ground state.", "r²SCAN puts the magnetic metals Cr, Fe and Co too low in energy beside many of their compounds, so one that has been made can seem unstable, most of all where that element is among its competing phases.", "r²SCAN can give a metal moments that are too large, or that the real one lacks, and can choose the wrong order."], "caution": "Some of these results are doubtful; see the notes after them.", "structure": {"cell": {"a": 2.941, "c": 14.378}, "sites": [["V", "4e", 0, 0, 0.3977], ["Fe", "2a", 0, 0, 0], ["Fe", "4e", 0, 0, 0.2009]], "relaxed_in": "r²SCAN", "starting_structure": "a calculated one from the Alexandria database"}, "values": {"sites": {"V": {"Vzz_1e21_V_per_m2": 0.25, "asymmetry": 0.0, "Vzz_axis": "along c", "isotope": "51V", "quadrupole_coupling_size_MHz": 0.309, "highest_NQR_line_MHz": 0.066}, "Fe1": {"Vzz_1e21_V_per_m2": -0.7, "asymmetry": 0.0}, "Fe2": {"Vzz_1e21_V_per_m2": -1.14, "asymmetry": 0.0}}}, "ground_state": {"method": "r²SCAN", "program": "dft", "energy_above_hull_meV_per_atom": 25, "magnetic_order": "ferrimagnetic"}, "notes_on_the_results": {"notes": ["By Löwdin's projections, V's d orbitals hold 3.96 electrons, and dxy + dx²−y² − (dxz + dyz)/2 − dz² is +0.01, with z along the axis of Vzz. These counts move charge from anions to cations, so they compare only between sites with like neighbours, and to about 0.03 electron. A positive imbalance makes Vzz more positive, but uneven p orbitals, which aren't counted, often outweigh it.", "At Fe1 and Fe2, a coarser mesh of k-points may change the gradient by up to a quarter, or by 0.04 × 10²¹ V/m² where it is small."]}, "run_times": {"this_property": ["r²SCAN single point with electric field gradients (5 atoms, 6,400 k-points, spin-polarised): 44 s on 16 vCPUs (AMD EPYC).", "r²SCAN single point with electric field gradients (5 atoms, 3,125 k-points, spin-polarised): 72 s on 4 vCPUs (AMD EPYC).", "r²SCAN single point (5 atoms, 1,600 k-points, spin-polarised): 50 s on 4 vCPUs (AMD EPYC).", "Together these used 20 vCPU-minutes."]}}